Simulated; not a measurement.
{"formula": "Rb3NaZn2F8", "space_group": "P-3m1", "property": "orbital make-up of the electronic states", "method": {"name": "r²SCAN, with Löwdin's projections of the states", "program": "our DFT code", "known_error": "In our tests on 61 crystals, our DFT code and VASP agreed within 0.05 eV on a centre and 1 point on a share nine times in ten, but another choice of orbitals often changes a share by 10 to 60% of itself, and typically moves a centre by 0.1 eV, or by 0.3 for an early metal's d and 0.7 for a metal's p."}, "notes": ["Our DFT code projects the states on free atoms' orbitals, made orthogonal by Löwdin's method, and our own script averages over energy, so counts and shares are approximate.", "A shell's centre is the mean energy of the middle 80% of its filled states, over all its element's atoms, and its marks are the means around their 10% and 90% points. Its count includes its share of the bonds, so a formally empty shell has one too.", "What a shell has below the lowest energy that is counted, as in the 2s bands of N, O and F, is left out, so its count can be short.", "In our tests against measurement (in arXiv:1505.05245 and arXiv:2007.11150), r²SCAN put the d states of Zn and Cd 1.6 to 3.2 eV too high.", "Energies are from the valence-band top, and states are counted down to −12 eV, or −17 for Rb 4p and Zn 3d. A shell may have gaps between its marks, so its centre is a mean and needn't be a level. Weight in a distant band can pull a mark far out, and the centre too.", "The shares of the highest filled and the lowest empty state are means over any states that are degenerate with them. Those within 0.3 eV can differ, since a flatter band nearby can outweigh that state.", "These states are calculated without spin–orbit coupling, which would split Rb 4p.", "The remaining notes are on the crystal's structure and ground state.", "The gap of a halide in r²SCAN is typically 25 to 35% too narrow, by our tests."], "caution": "Some of these results are doubtful; see the notes after them.", "structure": {"cell": {"a": 5.986, "c": 7.81}, "sites": [["Rb", "1a", 0, 0, 0], ["Rb", "2d", "1/3", "2/3", 0.3649], ["Na", "1b", 0, 0, 0.5], ["Zn", "2d", "1/3", "2/3", 0.7925], ["F", "2d", "1/3", "2/3", 0.029], ["F", "6i", 0.1689, 0.8311, 0.6824]], "relaxed_in": "r²SCAN", "starting_structure": "a calculated one from the Alexandria database"}, "values": {"filled_shells": {"Rb 4p": {"electrons_per_atom": 6.0, "centre_eV": -7.42, "lower_mark_eV": -7.6, "upper_mark_eV": -7.2}, "Zn 3d": {"electrons_per_atom": 9.9, "centre_eV": -2.63, "lower_mark_eV": -3.7, "upper_mark_eV": -0.2}, "F 2p": {"electrons_per_atom": 5.8, "centre_eV": -1.47, "lower_mark_eV": -3.5, "upper_mark_eV": -0.2}}, "shares_within_0.3_eV_of_the_valence_band_top_percent": {"F 2p": 68, "Zn 3d": 31, "the rest": 1}, "shares_within_0.3_eV_of_the_conduction_band_bottom_percent": {"F 2p": 6, "the rest": 94}, "shares_of_the_highest_filled_state_percent": {"F 2p": 72, "Zn 3d": 27, "the rest": 1}, "shares_of_the_lowest_empty_state_percent": {"F 2p": 5, "the rest": 95}}, "ground_state": {"method": "r²SCAN", "program": "our DFT code", "energy_above_hull_meV_per_atom": 61, "magnetic_order": "none"}, "notes_on_the_results": {"notes": ["The highest energy at which Rb 4p holds most of the states is −7.18 eV, and the next band begins 3.30 eV above that.", "The rest of the states lies in shells that aren't named, such as most elements' outer s, or in no orbital, as between the atoms. At the conduction-band bottom it is so large that the named shells are a poor description. Most metals' empty p shells aren't projected on, so their neighbours' counts and shares take in part of that weight."]}, "run_times": {"this_property": ["Our DFT code, r²SCAN single point with density of states (14 atoms, 100 k-points, 847-point k-mesh for the density of states): 7 s on 16 vCPUs (AMD EPYC)."]}}